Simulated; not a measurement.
{"formula": "Ta5MoMn4", "space_group": "P4/mmm", "property": "Bader charges", "method": {"name": "r²SCAN, with Bader's analysis of the density", "program": "our DFT code", "known_error": "In our tests on over 100 crystals, our DFT code's and VASP's mean charges of an element differed by 0.01 e in the median, and by about 0.3 e at most, in perchlorates, where our DFT code's match a calculation with all the electrons."}, "notes": ["Sites are numbered by element in the order of the structure's list, and are given only where an element's atoms differ by 0.05 e or more.", "A Bader charge is not an oxidation state: in a salt it's usually smaller, and in an alloy it also counts how the atoms share the space.", "Our own script averages the atoms' charges, and gives any maximum of the density on a bond between two like atoms of a non-metal or metalloid to those atoms.", "Electrons between the atoms, as in an electride, count as an atom's unless the density has a maximum there.", "The values leave out spin–orbit coupling."], "values": {"mean_charges_e": {"Ta": 0.71, "Mo": -0.62, "Mn": -0.73}, "charges_of_unlike_sites_e": {"Ta1": 0.74, "Ta2": 0.73, "Ta3": 0.66}, "mean_basin_volumes_Å3": {"Ta": 14.8, "Mo": 16.9, "Mn": 14.0}}, "structure": {"cell": {"a": 3.079, "c": 15.462}, "sites": [["Ta", "1a", 0, 0, 0], ["Ta", "2g", 0, 0, 0.1961], ["Ta", "2g", 0, 0, 0.3928], ["Mo", "1d", 0.5, 0.5, 0.5], ["Mn", "2h", 0.5, 0.5, 0.0978], ["Mn", "2h", 0.5, 0.5, 0.2933]], "relaxed_in": "r²SCAN", "starting_structure": "a calculated one from the Alexandria database"}, "ground_state": {"method": "r²SCAN", "program": "our DFT code", "energy_above_hull_meV_per_atom": 37, "magnetic_order": "none"}, "run_times": {"this_property": ["Our DFT code, r²SCAN single point with Bader charges (10 atoms, 576 k-points): 47 s on 4 vCPUs (AMD EPYC)."]}}